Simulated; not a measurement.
{"formula": "Ba6IrS2I3", "space_group": "C2/m", "property": "band gap", "method": {"name": "HSE06, without phonons or spin–orbit coupling", "program": "dft", "known_error": "In our tests HSE06 and r²SCAN disagreed on which magnets are half-metals, as on Co₂MnSi and Co₂FeSi, and we have no test of one spin's gap against measurement."}, "notes": ["HSE06 exaggerates a metal's splitting of the spins, and can make a half-metal of one that really has no such gap, or no moments.", "The calculation keeps the crystal's symmetry, so it could miss a gap that needs orbitals or charges to order, or atoms to pair.", "An atomic sphere holds only a third to three quarters of a 4d or 5d ion's spin.", "The remaining notes are on the crystal's structure and ground state.", "r²SCAN+rVV10 can give a metal moments that are too large, or that the real one lacks, and can choose the wrong order."], "caution": "The crystal's structure or ground state is in some doubt; see the notes after the results.", "values": {"sizes_of_the_largest_moments_within_atomic_spheres_μB": {"Ir": 0.14}}, "structure": {"cell": {"a": 8.037, "b": 13.809, "c": 8.682, "beta": 108.5}, "sites": [["Ba", "4i", 0.2636, 0, 0.7969], ["Ba", "8j", 0.224, 0.1574, 0.1973], ["Ir", "2a", 0, 0, 0], ["S", "4g", 0, 0.3307, 0], ["I", "2d", 0, 0.5, 0.5], ["I", "4h", 0, 0.1713, 0.5]], "relaxed_in": "r²SCAN+rVV10", "starting_structure": "a calculated one from the Alexandria database"}, "ground_state": {"method": "r²SCAN+rVV10", "program": "dft", "energy_above_hull_meV_per_atom": 6, "band_gap_eV": 0.0, "band_gap_with_spin_orbit_eV": 0.0, "magnetic_order": "ferromagnetic", "kind_of_order_is_decided_in_this_method": false}, "notes_on_the_results": {"notes": ["It is a half-metal in HSE06: the minority spin has a gap of 2.68 eV, with the Fermi level about 2.6 eV above the gap's lower edge.", "In r²SCAN+rVV10 it isn't a half-metal.", "The remaining notes are on the crystal's structure and ground state.", "The magnetic order is undecided, since a rougher run with opposed spins, which are slight within the atomic spheres, ended near or below parallel spins and wasn't followed up."]}, "run_times": {"this_property": ["HSE06 single point with band energies (12 atoms, 36 k-points, bands at 9 k-points, spin-polarised): 88 s on 32 vCPUs (Intel Xeon).", "PBEsol+U single point (12 atoms, 8 k-points, spin-polarised): 17 s on 4 vCPUs (Intel Xeon).", "HSE06 single point (12 atoms, 36 k-points, spin-polarised): 49 s on 32 vCPUs (Intel Xeon).", "Together these used 74 vCPU-minutes."]}}